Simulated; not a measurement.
{"series": "Guests in place of Si at the coincidence interface of tetragonal MoSi2(110) with hcp Co(0001)", "what_changes": "the guest", "about": "These values are gathered from the members' own records, and the series may have further members that aren't given here. A pair of members is compared in the methods that have both. The methods disagree on it if two put it in opposite orders, each by more than any stated margin, and it's otherwise too close to tell if one is within that margin. Signs are counted likewise. A percentage is null where the mean size is within the margin. Agreement between methods doesn't show that they're right.", "quantities": [{"quantity": "segregation energy, in eV: the guest's lowest form at the interface less its lowest in the bulk, so negative where it's bound", "methods_and_checks": ["A guest is kept to its named sort of site, in the bulk too, though it may prefer another. In our tests on 6 cases at interfaces, twice the area moved the lowest segregation energy by 0.04 eV on average (8% of the mean size, and at most 0.11 eV), and the change in the work of separation by 0.07 eV on average (8% of the mean size, and at most 0.18 eV). Harder searches on other potentials found a form over 0.05 eV lower, in the bulk or at the interface, in none of 20 random cases, and on the faces in 4 of 20. None of those tests had a compound wire or SiO2. The perfect crystal's energy, from which a segregation energy counts, is corrected to a cell of 432 sites, by a method's own change there, or else by that of r²SCAN (or RPBE, for RPBE+D4). In MoSi2 and WSi2 a defect's energy can converge slowly with the cell's size. So a weak binding's sign may differ at a lower coverage. Too few measurements could be compared to pass or fail our segregation energies at interfaces. Against the only one, a loosely measured enthalpy at Al's interface with Al₂O₃, r²SCAN bound the guest too weakly, by 57% of the measured size."], "members": [{"member": "B in place of Si"}, {"member": "S in place of Si"}, {"member": "Cl in place of Si"}, {"member": "Mo in place of Si"}]}, {"quantity": "change in the ideal work of separation, in eV for each guest, when the interface is parted into two free faces, with the guest on the face of the wire", "methods_and_checks": ["A guest is kept to its named sort of site, in the bulk too, though it may prefer another. In our tests on 6 cases at interfaces, twice the area moved the lowest segregation energy by 0.04 eV on average (8% of the mean size, and at most 0.11 eV), and the change in the work of separation by 0.07 eV on average (8% of the mean size, and at most 0.18 eV). Harder searches on other potentials found a form over 0.05 eV lower, in the bulk or at the interface, in none of 20 random cases, and on the faces in 4 of 20. None of those tests had a compound wire or SiO2. This sort missed its lab check, of the sign of a guest's effect on adhesion. With the guest in the lowest form that counted on either face, r²SCAN (in some cases r²SCAN+rVV10) had the right sign in 12 of 13 cases where it lowers a measured adhesion, and in 6 of 11 where it raises one (3 of 11 before we found values on oxides' faces unsound, and stopped counting them). With the guest kept on the wire's face those were 9 of 13 and 9 of 11. Most of the measurements are loose, and a bare face can be far more reactive than a real one."], "members": [{"member": "B in place of Si"}, {"member": "S in place of Si"}, {"member": "Cl in place of Si"}, {"member": "Mo in place of Si"}]}, {"quantity": "change in the ideal work of separation, in eV for each guest, when the interface is parted into two free faces, with the guest on the face of the other material", "methods_and_checks": ["A guest is kept to its named sort of site, in the bulk too, though it may prefer another. In our tests on 6 cases at interfaces, twice the area moved the lowest segregation energy by 0.04 eV on average (8% of the mean size, and at most 0.11 eV), and the change in the work of separation by 0.07 eV on average (8% of the mean size, and at most 0.18 eV). Harder searches on other potentials found a form over 0.05 eV lower, in the bulk or at the interface, in none of 20 random cases, and on the faces in 4 of 20. None of those tests had a compound wire or SiO2. This sort missed its lab check, of the sign of a guest's effect on adhesion. With the guest in the lowest form that counted on either face, r²SCAN (in some cases r²SCAN+rVV10) had the right sign in 12 of 13 cases where it lowers a measured adhesion, and in 6 of 11 where it raises one (3 of 11 before we found values on oxides' faces unsound, and stopped counting them). With the guest kept on the wire's face those were 9 of 13 and 9 of 11. Most of the measurements are loose, and a bare face can be far more reactive than a real one."], "members": [{"member": "B in place of Si"}, {"member": "S in place of Si"}, {"member": "Cl in place of Si"}, {"member": "Mo in place of Si"}]}]}